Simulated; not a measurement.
{"formula": "Mg2Ag3Zn3", "space_group": "Pmmm", "property": "optical response and colour of a metal", "method": {"name": "r²SCAN", "program": "dft", "known_error": "In our tests on 21 metals, its reflectance near 633 nm missed the measured one by 4 percentage points in the median, but by 19 to 28 in copper, TiN and AuAl₂, and in an earlier test by 38 in VN."}, "notes": ["The spectrum is that of independent particles, without local fields or spin–orbit coupling. The free electrons' damping isn't calculated, but taken as 0.1 eV. The transitions between bands are smeared by 0.1 eV, and their lifetimes, which would smooth peaks and dips, are left out.", "A reflectance is a flat surface's at normal incidence, and the colour is that of its mirror reflection in daylight. They and ε are means over polarisations. The film is free-standing and has that mean ε, and the sunlight is AM1.5G. The sphere is far smaller than the wavelength, and a value for a range is a mean over photon energy. The dip is the lowest clear local minimum from 390 to 750 nm, and its place is only rough.", "r²SCAN puts the filled d bands of Ag too high, so any transitions from them begin too low, in a true metal by some tenths of an eV.", "The lowest plasmon is taken as the first energy at which ε₁ rises through zero with an ε₂ under 2, or under 5 if that zero is sharp. The strongest peak of energy loss can lie far higher. Over 8 eV ε₁ often grazes zero, so the plasmon can be many eV wide, and another zero could have counted. Its energy hasn't been tested against measurement."], "values": {"unscreened_plasma_energy_of_free_electrons_eV": 8.22, "least_unscreened_plasma_energy_over_polarisations_eV": 7.92, "polarisation_of_plasmon_and_onset": "none, as they are those of the mean ε", "lowest_plasmon_eV": 9.63, "interband_onset_eV": null, "reflectance_percent": {"450 nm": 72, "550 nm": 78, "633 nm": 79, "650 nm": 78}, "permittivity_at_633_nm": {"ε1": -24, "ε2": 20}, "dip_in_reflectance": {"wavelength_nm": 450, "reflectance_percent": 72}, "interband_ε2": {"0.5 eV": 54, "0.75 eV": 24, "1 eV": 20, "1.25 eV": 23, "1.5 eV": 23, "2 eV": 18, "3 eV": 8.6, "5 eV": 2.2}, "plasmonic_quality_−ε1/ε2_at_633_nm": 1.2, "colour_CIELAB": {"L*": 91, "a*": -1, "b*": 4, "C*": 4}, "sunlight_absorbed_by_an_opaque_piece_percent": 19, "daylight_through_a_10_nm_film_percent": 21, "width_of_hyperbolic_range_eV": 0.0, "absorption_of_a_small_sphere_in_water_um2_per_um3": {"400 to 700 nm": 11, "700 to 1350 nm": 2.6}, "mean_interband_ε2_from_800_to_2500_nm": 25}, "structure": {"cell": {"a": 4.163, "b": 4.215, "c": 7.47}, "sites": [["Mg", "2q", 0, 0, 0.2524], ["Ag", "1b", 0.5, 0, 0], ["Ag", "1d", 0.5, 0, 0.5], ["Ag", "1e", 0, 0.5, 0], ["Zn", "1g", 0, 0.5, 0.5], ["Zn", "2t", 0.5, 0.5, 0.2576]], "relaxed_in": "r²SCAN", "starting_structure": "a calculated one from the Alexandria database"}, "ground_state": {"method": "r²SCAN", "program": "dft", "energy_above_hull_meV_per_atom": 49, "magnetic_order": "none"}, "notes_on_the_results": {"notes": ["The free electrons' plasma energy is 8.22 eV (8.5 along a, 7.9 along b and 8.3 along c). With the transitions between bands, the lowest plasmon lies at 9.63 eV, where the mean ε₁ rises through zero and ε₂, with the free electrons' part, is 1.3.", "The mean ε₂ of the transitions between bands is already over 1 at 0.3 eV, the lowest energy that is looked at, so no onset is given. A clear window, in which it stays under 1 just above the plasmon, is looked for only where the plasmon lies under 5 eV.", "At 633 nm, depending on the polarisation, it reflects 77% along a, 78% along b and 81% along c, a contrast of 4 points.", "Between 0.5 and 5 eV, a small sphere of it in water absorbs with its most prominent peak at 4.88 eV, where its cross-section for each volume is 238 μm² per μm³ and ε is −3.5 + 1.8i for the polarisation that absorbs most. The sphere's plasmon needs ε₁ near −3.5 and a small ε₂."]}, "run_times": {"this_property": ["r²SCAN single point with independent-particle optics (8 atoms, 450 k-points, 225-point k-mesh for the optics, 98 bands, k·p interpolation between the k-points): 1.8 min on 4 vCPUs (AMD EPYC)."]}}